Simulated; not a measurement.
{"subject": "MgZnO₂ with Al on 6.25% of the Mg sites (1.3×10²¹ cm⁻³)", "series": ["Dopants on 6.25% of the Mg sites of MgZnO₂ (1.3×10²¹ cm⁻³)", "Al on Mg in MgZnO₂"], "host": {"name": "MgZnO₂", "space_group": "Pmc2_1", "conventional_vectors_ang": {"a": [-3.265, 0.0, 0.0], "b": [0.0, 5.614, 0.0], "c": [0.0, 0.0, -5.153]}, "about": "Its lattice was relaxed beforehand in our DFT code, with r²SCAN. It's an ordered model of an alloy whose real crystals are usually disordered.", "conduction_edge_at": "Γ", "valence_edge_at": "Γ"}, "cell": {"about": "One neutral dopant in a periodic cell with the undoped lattice, so the dopants form an ordered array, all of them substitutional, with no pairs, clusters or compensating defects. It doesn't show whether so much can be dissolved, or how much of it would be active in a real sample. In particular, one neutral dopant can't form a negative DX centre by taking another's electron.", "formula": "Mg15Zn16O32Al", "nearest_dopants_apart_ang": 10.0, "vectors_ang": [[6.529, 5.614, 5.153], [-6.529, -5.614, 5.153], [6.529, -5.614, -5.153]]}, "structure": {"method": "r²SCAN in VASP 6.6.1 (our patched build), on a k-mesh of 3×3×3, through Γ, with our own optimiser. PBEsol first relaxed 6 starts with no symmetry in a cell of 64 atoms: the dopant on its site, with its neighbours moved out or in, with a bond broken in either of two ways, and shaken. r²SCAN then relaxed the lowest few there, each with the symmetry that it nearly had, and the best once more with no symmetry and a bond stretched. A form with less symmetry is taken only if it's lower by about 0.03 eV. In r²SCAN, a dopant whose valence differs from the replaced atom's began with a moment, and unless one is given lost it, or was lower without it. A hybrid's own relaxation, which wasn't run, might trap a carrier that this leaves free.", "site": "Mg site, beside 4 O", "point_group": "m", "keeps_the_site's_symmetry": true, "dopant's_move_ang": 0.02, "bonds_ang": ["O 1.790", "O 1.790", "O 1.793", "O 1.794"], "the_replaced_atom's_bonds_ang": ["O 1.957", "O 1.957", "O 1.967", "O 1.973"], "atoms_near_the_dopant_ang": ["Al 0.000 0.000 0.000", "O 1.490 0.829 0.545", "O -1.490 0.829 0.545", "O 0.000 -0.031 -1.793", "O 0.000 -1.699 0.575", "Mg 0.000 -1.899 -2.546", "Zn -1.649 0.931 -2.562", "Zn 1.649 0.931 -2.562", "O 0.000 -0.031 3.196", "Mg 0.000 -1.889 2.583", "Zn 1.624 0.916 2.611", "Zn -1.624 0.916 2.611", "Zn 1.612 2.810 0.010", "Zn -1.612 2.810 0.010", "Mg 3.250 0.006 0.014", "Mg -3.251 0.006 0.014", "Zn 1.657 -2.806 0.008", "Zn -1.657 -2.806 0.008", "O -1.630 -2.794 -1.969", "O 1.631 -2.794 -1.969", "O -1.624 2.802 -1.970", "O 1.624 2.802 -1.970", "O -3.258 -0.033 -1.954", "O 3.258 -0.033 -1.954", "O 0.000 3.755 0.632", "O 3.267 -1.855 0.627", "O -3.267 -1.855 0.627"]}, "lattice_strain": {"method": "r²SCAN in VASP 6.6.1 (our patched build): the doped cell's stress, less the undoped cell's and corrected for the plane waves' cutoff and the forces left on its atoms, over the host's stiffness. This is the strain that would free the cell, to first order, averaged over the dopant's orientations. It includes the free carriers' own effect. The bands below are at the undoped lattice, and the gap's further change is the undoped host's under this strain, in r²SCAN.", "known_error": "Against measured lattices, for 17 dopants in Si, Ge, diamond, GaAs, GaSb and two oxides, the median error in the strain over the dopants' density was 0.25 Å³, or 9%, with every sign right, which passed our check. In those oxides, Nb's in SrTiO₃ was 1% too large, and Sn's in In₂O₃ 37% too small. It has no layered host.", "mean_linear_strain_percent": 0.023, "by_axis_percent": {"along a": -0.091, "along b": -0.066, "along c": 0.226}, "linear_strain_over_the_dopants'_density_ang3": 0.17, "gap's_further_change_eV": -0.006}, "bands": {"method": "Each method is a self-consistent run in VASP 6.6.1 (our patched build) on the structure above, with a Gaussian smearing of 0.08 eV and no spin–orbit coupling. Our own script unfolds its orbitals by projecting them on the host's Bloch states. A doped cell's band edge is where most of the weight of the host's edge state has gone, so the dopant's own states may lie in the gap beyond it. Where the dopant splits degenerate states, an edge or valley is the mean of those that fold onto one k-point of the cell. Changes are from the same cell with no dopant, and an edge's own shift is against the mean potential at the cores of the host's atoms beyond the dopant's neighbours. A share on an atom is that of the weight within all the atoms' spheres. Carriers count as free where over half of their orbital (or 35%, if that gives a whole number of them) lies on the host's few states nearest the edge, or nearly all on its nearest dozen, and the edge itself holds some. Two filled orbitals that share one such state evenly count as one. The plane waves reach 430 eV, with the PAW files Al_GW, Mg_GW, O_GW and Zn_GW. The undoped host's Fermi surface for that many carriers comes from fine k-meshes of its primitive cell, in the same method, at 0 K, and gives the rigid bands' values. The unfolded band's shift and slope at one pair of k-points then give the values with the dopant, and those with the same carriers in a uniform background in its place. Those points lie away from the array's Bragg planes, on HSE06's surface for the nearest of 0.5, 1, 2 or 3 carriers in the cell. An ordered array also slows an orbital just by mixing in the host's states that it folds nearby, as a random alloy wouldn't. So the slope is divided by that which the same mixture of up to 14 of the nearest would have in the rigid bands. The Fermi level and the edges keep the array's repulsion between those states, except among nearly level ones, whose mean is taken. The optical mass is ne²/ε₀ωp², with ωp unscreened, so a measured plasma edge lies lower by about √ε∞. It has no enhancement by phonons. None of these functionals has the carriers' dynamical screening, which narrows a real doped crystal's gap, and only the hybrid has part of their exchange. The absorption edge is the lowest vertical transition that the carriers don't block, whether or not it's allowed, with no excitons or band tails. The band that holds no carriers is taken to shift as its edge does. The array folds host states near the conduction edge onto each other, and the dopant's self-consistent potential mixes them. The scattering potential is the root-mean-square matrix element between those that first become nearly level, about 1.26 eV from the edge and 0.74 Å⁻¹ apart, times the cell's volume. Where a second band is nearly level at the same wavevector, the mean includes the element with it too, which may be zero by symmetry. In the Born approximation the rate of scattering between them goes as its square. It isn't a mobility, and says nothing of scattering between other states. It's left out where the dopant mixes them strongly with further levels.", "known_error": "The masses missed our check against measured plasma energies: for 10 pairs of host and dopant, HSE06's median error was 32%, and the meta-GGAs' 19 to 34%. In HSE06, Mo in In₂O₃ got no mass, and counts as a miss. P in Ge was within 1%, Sn in In₂O₃ about 10% too light, C in GaAs 45% too heavy, and Nb in SrTiO₃ 65% too light. Two labs' masses for Al in ZnO themselves differ by a factor of 1.8. The rise of the absorption edge, or of the Fermi level over the valence edge, missed our check: for 10 donors in oxides and GaN, HSE06's was always above the measured one, by a median of 0.24 eV, or 82%, and the meta-GGAs' by 0.23 to 0.29 eV. It had the right order in 39 of the 41 pairs of one lab's samples that differ by over 0.05 eV. The gap's narrowing by carriers missed our check: for Si in β-Ga₂O₃ and Zn in GaAs, HSE06 gave only about 12% of that inferred from measurements, and the meta-GGAs about 5%. In our tests on F in ZnO and Al in Si, a cutoff of 620 eV with finer grids moved the meta-GGAs' change of gap, Fermi level and mass by at most 1%. For Al in 54 atoms of Si, a finer k-mesh moved HSE06's by 3%, 1% and under 1%. The array's shape matters. For 147 dopants in two shapes of cell, scaled to one concentration, r²SCAN's change of gap differed by a median of 0.012 eV (28% of it), and for one in ten by over 0.04 eV, or more than its own size. Between two shapes of cell, for 120 donors and acceptors in r²SCAN, the dopant's effect on the Fermi level differed by a median of 0.006 eV (2% of its depth), and for one in ten by over 0.04 eV (9%). Its effect on the mass differed by under 4% of the mass for nine in ten.", "HSE06, a screened hybrid": {"k_mesh": "2×2×2, shifted off Γ", "spin": "It was run without spin.", "outcome": "Each dopant gives 1 free electron to the host's conduction band, or 1.3×10²¹ cm⁻³.", "undoped_gap_eV": 3.844, "gap_change_eV": -0.187, "conduction_edge": {"shift_eV": -0.24, "weight_kept_percent": 99, "on_the_dopant_percent": 1.3}, "valence_edge": {"shift_eV": -0.053, "weight_kept_percent": 95, "on_the_dopant_percent": 0.1}, "free_electrons": {"with_the_dopant": {"fermi_level_above_the_conduction_edge_eV": 1.133, "fermi_level_above_the_valence_edge_eV": 4.79, "absorption_edge's_rise_eV": 0.959, "optical_mass_in_electron_masses": 0.476, "unscreened_plasma_energy_eV": 1.96}, "undoped_in_a_uniform_background": {"gap_change_eV": -0.164, "fermi_level_above_the_conduction_edge_eV": 1.144, "absorption_edge's_rise_eV": 0.993, "optical_mass_in_electron_masses": 0.473, "unscreened_plasma_energy_eV": 1.96}, "undoped_with_rigid_bands": {"fermi_level_above_the_conduction_edge_eV": 1.103, "absorption_edge's_rise_eV": 1.116, "optical_mass_in_electron_masses": 0.488, "optical_mass_by_axis": {"along a": 0.479, "along b": 0.496, "along c": 0.488}, "unscreened_plasma_energy_eV": 1.93, "states_at_the_fermi_level_per_eV_cm3": 2.2e+21}}, "band_at_the_fermi_surface": {"slope_over_the_undoped_band's": 1.02, "with_only_the_seven_nearest_put_down_to_the_array": 1.02, "with_the_array's_own_slowing": 1.02, "weight_kept_percent": 99, "on_the_dopant_percent": 1.1, "mostly_in_its_shell": "s", "on_the_replaced_atom_when_undoped_percent": 0.6}, "scattering_potential_for_electrons_eV_ang3": 31.0}, "r²SCAN, a meta-GGA": {"k_mesh": "3×3×3, through Γ", "spin": "It was run without spin.", "outcome": "Each dopant gives 1 free electron to the host's conduction band, or 1.3×10²¹ cm⁻³.", "undoped_gap_eV": 2.658, "gap_change_eV": -0.054, "conduction_edge": {"shift_eV": -0.105, "weight_kept_percent": 99, "on_the_dopant_percent": 1.2}, "valence_edge": {"shift_eV": -0.05, "weight_kept_percent": 95, "on_the_dopant_percent": 0.1}, "free_electrons": {"with_the_dopant": {"fermi_level_above_the_conduction_edge_eV": 1.09, "fermi_level_above_the_valence_edge_eV": 3.695, "absorption_edge's_rise_eV": 1.046, "optical_mass_in_electron_masses": 0.508, "unscreened_plasma_energy_eV": 1.9}, "undoped_in_a_uniform_background": {"gap_change_eV": -0.03, "fermi_level_above_the_conduction_edge_eV": 1.101, "absorption_edge's_rise_eV": 1.082, "optical_mass_in_electron_masses": 0.504, "unscreened_plasma_energy_eV": 1.9}, "undoped_with_rigid_bands": {"fermi_level_above_the_conduction_edge_eV": 1.096, "absorption_edge's_rise_eV": 1.106, "optical_mass_in_electron_masses": 0.505, "optical_mass_by_axis": {"along a": 0.496, "along b": 0.516, "along c": 0.505}, "unscreened_plasma_energy_eV": 1.9, "states_at_the_fermi_level_per_eV_cm3": 2.3e+21}, "rigid_bands'_change_with_spin_orbit_coupling": {"fermi_level's_depth_eV": 0.0, "optical_mass_percent": 0}}, "band_at_the_fermi_surface": {"slope_over_the_undoped_band's": 1.0, "with_only_the_seven_nearest_put_down_to_the_array": 1.0, "with_the_array's_own_slowing": 0.99, "weight_kept_percent": 98, "on_the_dopant_percent": 1.0, "mostly_in_its_shell": "s", "on_the_replaced_atom_when_undoped_percent": 0.6}, "scattering_potential_for_electrons_eV_ang3": 27.0}, "TASK, a meta-GGA made for band gaps": {"k_mesh": "3×3×3, through Γ", "spin": "It was run without spin.", "outcome": "Each dopant gives 1 free electron to the host's conduction band, or 1.3×10²¹ cm⁻³.", "undoped_gap_eV": 3.779, "gap_change_eV": -0.123, "conduction_edge": {"shift_eV": -0.169, "weight_kept_percent": 99, "on_the_dopant_percent": 1.1}, "valence_edge": {"shift_eV": -0.046, "weight_kept_percent": 94, "on_the_dopant_percent": 0.1}, "free_electrons": {"with_the_dopant": {"fermi_level_above_the_conduction_edge_eV": 1.019, "fermi_level_above_the_valence_edge_eV": 4.675, "absorption_edge's_rise_eV": 0.904, "optical_mass_in_electron_masses": 0.515, "unscreened_plasma_energy_eV": 1.88}, "undoped_in_a_uniform_background": {"gap_change_eV": -0.095, "fermi_level_above_the_conduction_edge_eV": 1.032, "absorption_edge's_rise_eV": 0.945, "optical_mass_in_electron_masses": 0.511, "unscreened_plasma_energy_eV": 1.89}, "undoped_with_rigid_bands": {"fermi_level_above_the_conduction_edge_eV": 1.021, "absorption_edge's_rise_eV": 1.029, "optical_mass_in_electron_masses": 0.515, "optical_mass_by_axis": {"along a": 0.502, "along b": 0.531, "along c": 0.513}, "unscreened_plasma_energy_eV": 1.88, "states_at_the_fermi_level_per_eV_cm3": 2.3e+21}}, "band_at_the_fermi_surface": {"slope_over_the_undoped_band's": 1.0, "with_only_the_seven_nearest_put_down_to_the_array": 1.0, "with_the_array's_own_slowing": 0.99, "weight_kept_percent": 98, "on_the_dopant_percent": 1.0, "mostly_in_its_shell": "s", "on_the_replaced_atom_when_undoped_percent": 0.5}, "scattering_potential_for_electrons_eV_ang3": 36.0}, "LAK, a meta-GGA made for gaps and bonding": {"k_mesh": "3×3×3, through Γ", "spin": "It was run without spin.", "outcome": "Each dopant gives 1 free electron to the host's conduction band, or 1.3×10²¹ cm⁻³.", "undoped_gap_eV": 2.852, "gap_change_eV": -0.041, "conduction_edge": {"shift_eV": -0.09, "weight_kept_percent": 99, "on_the_dopant_percent": 1.3}, "valence_edge": {"shift_eV": -0.05, "weight_kept_percent": 94, "on_the_dopant_percent": 0.1}, "free_electrons": {"with_the_dopant": {"fermi_level_above_the_conduction_edge_eV": 1.076, "fermi_level_above_the_valence_edge_eV": 3.887, "absorption_edge's_rise_eV": 1.043, "optical_mass_in_electron_masses": 0.507, "unscreened_plasma_energy_eV": 1.9}, "undoped_in_a_uniform_background": {"gap_change_eV": -0.011, "fermi_level_above_the_conduction_edge_eV": 1.086, "absorption_edge's_rise_eV": 1.083, "optical_mass_in_electron_masses": 0.504, "unscreened_plasma_energy_eV": 1.9}, "undoped_with_rigid_bands": {"fermi_level_above_the_conduction_edge_eV": 1.084, "absorption_edge's_rise_eV": 1.092, "optical_mass_in_electron_masses": 0.505, "optical_mass_by_axis": {"along a": 0.496, "along b": 0.513, "along c": 0.505}, "unscreened_plasma_energy_eV": 1.9, "states_at_the_fermi_level_per_eV_cm3": 2.3e+21}}, "band_at_the_fermi_surface": {"slope_over_the_undoped_band's": 0.99, "with_only_the_seven_nearest_put_down_to_the_array": 0.99, "with_the_array's_own_slowing": 0.99, "weight_kept_percent": 99, "on_the_dopant_percent": 1.1, "mostly_in_its_shell": "s", "on_the_replaced_atom_when_undoped_percent": 0.6}, "scattering_potential_for_electrons_eV_ang3": 26.0}, "agreement": "The methods agree on the number of free carriers. At the undoped lattice the gap narrows in HSE06, r²SCAN, TASK and LAK. Against the rigid bands', the optical mass changes by no more than 8% in HSE06, r²SCAN, TASK and LAK."}, "run_times": ["PBEsol relaxation of a doped cell in VASP, 6 runs (64 atoms): 250 to 692 s each on 8 vCPUs (AMD EPYC, Intel Xeon).", "r²SCAN relaxation of a doped cell in VASP, 2 runs (64 atoms): 1,244 to 2,780 s each on 32 vCPUs (AMD EPYC).", "r²SCAN bands of the doped cell in VASP (64 atoms): 593 s on 32 vCPUs (AMD EPYC).", "r²SCAN bands of the undoped cell in VASP (64 atoms): 362 s on 32 vCPUs (Intel Xeon).", "r²SCAN bands of the undoped cell with carriers in a uniform background in VASP (64 atoms): 513 s on 32 vCPUs (Intel Xeon).", "TASK bands of the doped cell in VASP (64 atoms): 279 s on 32 vCPUs (AMD EPYC).", "TASK bands of the undoped cell in VASP (64 atoms): 498 s on 32 vCPUs (AMD EPYC).", "TASK bands of the undoped cell with carriers in a uniform background in VASP (64 atoms): 613 s on 32 vCPUs (AMD EPYC).", "LAK bands of the doped cell in VASP (64 atoms): 790 s on 32 vCPUs (Intel Xeon).", "LAK bands of the undoped cell in VASP (64 atoms): 369 s on 32 vCPUs (AMD EPYC).", "LAK bands of the undoped cell with carriers in a uniform background in VASP (64 atoms): 473 s on 32 vCPUs (AMD EPYC).", "HSE06 bands of the doped cell in VASP (64 atoms): 2,220 s on 32 vCPUs (AMD EPYC).", "HSE06 bands of the undoped cell in VASP (64 atoms): 3,772 s on 32 vCPUs (Intel Xeon).", "HSE06 bands of the undoped cell with carriers in a uniform background in VASP (64 atoms): 2,348 s on 32 vCPUs (AMD EPYC).", "r²SCAN stress of the doped cell in VASP (64 atoms): 500 s on 16 vCPUs (AMD EPYC).", "r²SCAN stress of the undoped cell in VASP (64 atoms): 757 s on 16 vCPUs (AMD EPYC)."]}